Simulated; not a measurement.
{"formula": "Ti4Ga2AlGe5", "space_group": "I-4m2", "property": "relaxed structure and formation energy", "method": {"name": "r²SCAN", "program": "dft", "known_error": "On alloys and other crystals with few anions or none in our tests, it missed measured formation enthalpies by 0.05 eV per atom and volumes by 1.5% on average. Its competing phases and elements may have used any of our builds. Put on one zero, their energies agreed within 0.13 meV per atom in nine of ten, but about one magnetic run in fifty ended in another state."}, "notes": ["A learned potential took the relaxation's first steps, and DFT finished it. No distortion of lower symmetry was looked for, except any that an order of spins or orbitals brings, so the crystal may be unstable against one.", "The hull is built from a list of measured and predicted phases of these elements, in the same method. Most of those were relaxed by a learned potential and then loosely by DFT, which in a few left the potential's cell as it was.", "In our tests the cohesive energies of 22 transition metals missed by 0.4 eV per atom on average, and a compound carries its elements' errors in proportion.", "The states at the Fermi level are averaged over about 0.1 eV.", "A label such as Ti1 counts that element's sites, in the structure's order.", "Our list of phases has no other structure of this formula, so none was compared."], "values": {"formation_energy_eV_per_atom": -0.45, "energy_above_hull_meV_per_atom": 26, "cohesive_energy_eV_per_atom": 4.4, "band_gap_eV": 0.0, "states_at_fermi_level_per_eV_per_atom": 0.46, "unenhanced_sommerfeld_coefficient_mJ_per_K2_per_mol_of_atoms": 1.08, "density_g_per_cm3": 6.27, "volume_Å3_per_atom": 15.91, "magnetic_order": "none", "dimensions_of_bonding": 3, "is_polar": false, "nearest_neighbours_Å": {"Ga–Ge": 2.54, "Al–Ge": 2.62, "Ge–Ge": 2.62, "Ti–Ga": 2.64, "Ti–Ge": 2.72}, "neighbours": {"Ti1": "4 Ga at 2.64 Å, 4 Ge (2 at 2.77 and 2 at 2.81 Å), 2 Al at 2.81 Å and 2 Ti at 3.35 Å", "Ti2": "8 Ge (4 at 2.72 and 4 at 2.76 Å), 2 Ga at 3.09 Å and 2 Ti at 3.35 Å", "Ga": "4 Ge (2 at 2.54 and 2 at 3.06 Å), 6 Ti (4 at 2.64 and 2 at 3.09 Å) and 2 Al at 3.06 Å [distorted cuboctahedron]", "Al": "4 Ge at 2.62 Å, 4 Ti at 2.81 Å and 4 Ga at 3.06 Å [distorted cuboctahedron]", "Ge1 and Ge2": "4 Ge at 2.62 Å and 4 Ti at 2.76 Å", "Ge3": "4 Al at 2.62 Å, 4 Ti at 2.81 Å and 4 Ga at 3.06 Å [distorted cuboctahedron]", "Ge4": "2 Ga at 2.54 Å and 6 Ti (4 at 2.72 and 2 at 2.77 Å)"}, "shortest_distances_of_other_pairs_Å": {"Ga–Ga": 3.7, "Al–Al": 3.7}, "lowest_mixture_of_other_formulas": [{"formula": "Ti5Ge4", "space_group": "Pnma", "share_of_atoms": 0.45, "formation_energy_eV_per_atom": -0.737, "structure_is_from": "the Materials Project"}, {"formula": "TiGa2Al", "space_group": "I-4m2", "share_of_atoms": 0.333, "formation_energy_eV_per_atom": -0.436, "structure_is_from": "OQMD"}, {"formula": "Ge", "share_of_atoms": 0.217}], "energy_above_that_mixture_meV_per_atom": 26}, "structure": {"cell": {"a": 3.702, "c": 27.854}, "sites": [["Ti", "4e", 0, 0, 0.1741], ["Ti", "4f", 0, 0.5, 0.0737], ["Ga", "4e", 0, 0, 0.3374], ["Al", "2c", 0, 0.5, 0.25], ["Ge", "2a", 0, 0, 0], ["Ge", "2b", 0, 0, 0.5], ["Ge", "2d", 0, 0.5, 0.75], ["Ge", "4f", 0, 0.5, 0.6]], "relaxed_in": "r²SCAN", "before_relaxation": {"source": "a calculated one, made by putting other elements into a structure from the Materials Project or the Crystallography Open Database and relaxing it with the learned potential PET-OMat", "space_group": "I-4m2", "cell": {"a": 3.744, "c": 27.779}, "sites": [["Ti", "4e", 0, 0, 0.1735], ["Ti", "4f", 0, 0.5, 0.0736], ["Ga", "4e", 0, 0, 0.338], ["Al", "2c", 0, 0.5, 0.25], ["Ge", "2a", 0, 0, 0], ["Ge", "2b", 0, 0, 0.5], ["Ge", "2d", 0, 0.5, 0.75], ["Ge", "4f", 0, 0.5, 0.5979]]}}, "notes_on_the_results": {"notes": ["The formation energy is relative to ω-Ti (lower in r²SCAN than its usual form), α-Ga, fcc Al and diamond Ge.", "No lower state came from starting with parallel or opposed spins."]}, "run_times": {"relaxation_and_ground_state": ["The learned potential PET-MAD, first guess at the structure, which DFT may not use (12 atoms): 14 s on 4 vCPUs (AMD EPYC).", "r²SCAN single point, 9 runs (12 atoms): from 14 s (49 k-points, spin-polarised) to 32 s (200 k-points, spin-polarised, light settings) on 4 vCPUs (AMD EPYC), summing to 3.5 min.", "r²SCAN single point, 2 runs (24 atoms, 100 k-points, spin-polarised, light settings): 15 to 20 s each on 16 vCPUs (AMD EPYC).", "r²SCAN relaxation (12 atoms, 200 k-points, 5 steps): 12 s on 16 vCPUs (AMD EPYC).", "r²SCAN single point with band energies (12 atoms, 256 k-points, bands at 151 k-points): 16 s on 16 vCPUs (AMD EPYC).", "Together these used 32 vCPU-minutes."]}}